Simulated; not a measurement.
{"film": "amorphous Ga–Zn oxide (Ga:Zn = 5:1)", "defect": "a proton", "series": "Protons in whole cells of amorphous In–Ga–Zn oxides, from film to film", "method": "Plane-wave PAW DFT in our DFT code, at the one k-point (¼, ¼, ¼) and at the film's own fixed lattice. r²SCAN found the structures, with the middle of a smooth cutoff at 330 eV in the searches and then at 540 eV. HSE06, DD-PBE0 and HISS are single points at those structures, at 510 eV. DD-PBE0 has 1/ε∞ = 0.309 of exact exchange, by the film's calculated ε∞, and HISS is a double range-separated hybrid. An even number of electrons was relaxed without spin, and then tested for a lower magnetic state in r²SCAN, but not in the hybrids. \"HSE06, relaxed\" has each structure converged again in HSE06. The search alone was at the k-point (½, ½, ½). A site is named by the metals about its O in the perfect film. The proton was relaxed from three starts on every O, and from more on the lower ones, with no anneal of the film. The hydride was relaxed in holes throughout the cell, and again about the lowest. A minimum or a hop wasn't kept if its atoms that move over 0.5 Å are 20 or more, and form a chain across the cell, and so join their own images. A glass can relax for good when it's disturbed. So at low or limiting minima the defect was undone and the film relaxed, and any gain of over 0.05 eV was added back there, and at each minimum that is nearer to that film than to the first. That test can miss a gain, so a low site may still owe some of its depth to one. It can also find a gain that a form hadn't taken, which puts that form too high. H⁻ was also searched at a few single sites of the same cell, at (¼, ¼, ¼) and with its hops. The lowest of those forms count too where, after tests for a chain and for a gain, they lie clearly under the others in r²SCAN or in a hybrid's single point. At −1, H was also searched throughout the cell as a hydroxyl beside two electrons that metals trap, mostly by drawing two metals together as the O between them made way. That search was at (¼, ¼, ¼), and passed over any form whose undoing left the glass itself lower. Each such form has its own correction for images. It had no hops, so how fast it arises is unknown. Hops between those minima were then tried in rounds, the likeliest to carry the flow first, by nudged elastic bands or from guessed saddles, and each saddle was converged and relaxed down both sides. It gets the lesser of their gains, and lies no lower than either. A converged elastic band also joins its own ends, at its top, and a low one that failed to was run longer, with twice the images. A band can step over a narrow saddle or a gain, or pass through a minimum or a hop that spans the cell, and so may join its ends too low. The search paired only minima whose O lie within 3.5 Å in the perfect film, and tried at most two hops between two O. But the film can shift two O together, so a last stage also allowed pairs whose O lie further apart, and any hop that was guessed to be low. It tried those that were likely to lower the way across, in up to six rounds. The long-range barrier is the top of the lowest way that was found from a site to its own periodic image, over the cell's lowest site, without the zero-point energy. The diffusivity D is that of one defect in equilibrium on the whole periodic network, as the mean of three axes. The search aims at the lowest way in any direction, so D is often that of one channel, which repeats from cell to cell. Rates are from harmonic transition-state theory with quantum modes and no thermal expansion, times Skodje and Truhlar's tunnelling factor for a parabolic barrier. A prefactor is one saddle's rate divided by exp(−barrier/kT), so it includes the zero-point energy, which the barrier leaves out. Every method's rate has r²SCAN's prefactor, in which any other mode within 15 cm⁻¹ of zero counts as 15. The modes are the whole cell's, at the search's settings. A site's share of the time includes its vibrations' free energy, and a rate from the lowest site counts only for that site's share. Only the sites and saddles that matter most were converged at 540 eV, and have their own hybrids and modes. The rest keep the search's energies, moved as those moved on average, though a hybrid can reorder them by a few tenths of an eV. A linear fit of ours, of the hybrids' energies to interatomic distances, then picked any further minima of charge +1 that a hybrid might put under the lowest, and up to three of those were converged too. One was passed over if it lay in another relaxed film, or if its own or a neighbour's undoing showed a gain in r²SCAN, or by that fit one of over half its depth in a hybrid. No value is the fit's. It also picked saddles to converge, where their assumed heights made a hybrid's way across seem too low or too high. A step's free energy is never taken as lower than that of either end. Where unconverged minima more than halved D in that way, the weightiest were converged too. A missed hop would make D too low, and a missed deeper site too high. A real film also has rarer and deeper sites than one cell, and other defects that trap, so fewer defects should move more slowly there. A formation energy has the Fermi level at the same method's conduction edge, with the atoms at rest, counts O from ½O₂ and H from ½H₂, and has Kumagai and Oba's correction for a charge's images, as the mean over the cell's converged structures at that charge. The level is the Fermi level at which the lowest forms that were found at the two charges tie, wherever they lie in the cell. It's counted from that edge, so one in the gap is negative. D at the edge is for the Fermi level at the conduction edge, if the proton freely becomes the cell's lowest hydride or, where that was searched, its lowest hydroxyl beside two trapped electrons, which are assumed not to move. It counts H's own three modes in each. A hydride can in fact hop, which may raise it by several decades where the (+1/−1) level is in the gap, while a lower form at −1 would lower it. In, Ga and Zn count as bonded to O within 2.65, 2.35 and 2.5 Å, and to H within 2.45, 2.2 and 2.25. A bond to O is broken or made if it passes that by 0.15 Å on both sides.", "film's_making": "The film is modelled by 8 cubic, periodic and stoichiometric cells of 174 atoms, with no surface and no hydrogen of their own. A learned potential cooled each from a melt, at 10 K/ps from 1,900 to 700 K, at no pressure. r²SCAN relaxed the cells to zero pressure, though a cube keeps a shear stress of about 1 GPa, and aged them: it put a vacancy (neutral, and +2) or a proton at each O, or a hydride beside each metal atom, relaxed, undid that and relaxed again, and kept any form that was over 0.04 eV lower with no O–O or metal–metal bond. A wider search can still find lower ones. A sputtered or ALD film isn't made so, and its structure may differ.", "known_errors": "In six cells of different compositions, r²SCAN's search went on with more starts at every O and about 70% more hops, but within its limits on which minima it pairs. That moved the barrier by at most 0.04 eV (3%), and D at 300 °C by at most 0.4 of a decade. An anneal by a learned potential, of 32 ps at up to 900 K, then led to a deeper site in two, by 0.12 and 0.18 eV (9 and 15% of the barrier, and about a decade in D), or in all six, by up to 0.5, if changes that span the cell count. In 14 cells the lowest site and the two weightiest saddles were converged again in a cell eight times as large, in r²SCAN at the lower cutoff and with no new search. The heights of 27 saddles moved by 0.12 eV (root mean square; 9% of the mean barrier), and by up to 0.3, while 1 didn't converge. None of those cells was of lowered density. Some of a site's depth in a hybrid may be a gain of the film's that r²SCAN lacks. The remaining tests were of single hops in such films. At the full cutoff and with opposite finite differences, 12 hops' r²SCAN prefactors moved by 0.08 of a decade (root mean square; 20%), but the harmonic approximation itself wasn't tested. At the same structures, 31 r²SCAN barriers differed in VASP by 0.05 eV (root mean square; 6%). Against the RPA at the same structures, 36 barriers of defects with H were on average 12% lower in r²SCAN, and 7 to 8% in HSE06 and DD-PBE0, while HISS's scattered by 12%. For 24 of bare vacancies, the root mean square difference was 5% in HSE06 and DD-PBE0, 10% in r²SCAN and 14% in HISS.", "lab_check": "For H⁺ in crystalline In₂O₃, HSE06's diffusivity at 450 °C was 6 times the measured one, within our bar of 30 times, but its activation energy was 44% (0.21 eV) too high, which misses our bar of 25%. In amorphous InGaZnO₄, HSE06's diffusivity (a geometric mean of eight cells) was off from four measured ones by a factor of 12 (from the logarithms' root mean square), within the bar of 30, being about 12 times too low at 100 °C and 19 times too high at 400. Its activation energy was 54% (0.44 eV) over the slope through those four, which misses the bar of 25%, and the other methods' were 46 to 68% over. The search was widened after the first comparison, in which HSE06 had a factor of 14 and 61%. The four are from one study, by way of a later paper's figure, of films rich in H whose ratio we took to be 1:1:1, and don't lie on one line: deuterium's slope up to 200 °C is 0.89 eV, and H's from 300 °C is 1.29. In crystalline ZnO, where we set no bar as measured slopes disagree, HSE06's diffusivity at 300 °C was about 85 times two measured ones, which traps may lower. Models of films' anneals and transistors' drift that were built on like calculations have missed their tests against measurements.", "cell": {"name": "cell 7", "atoms": "Ga60 Zn12 O102", "side_Å": 12.86, "film's_density_g/cm³": 5.2, "defects_per_cm³": "5e+20"}, "search": "456 relaxations and 381 tried hops (21 of them in the last stage) gave 302 minima and 290 saddles that were kept. Of those, 7 sites and 15 tops were converged at 540 eV and kept, which in r²SCAN at 300 °C have 87% of the defect's time and 69% of the resistance. The main ones are given.", "lowest_sites": [{"site": "O 135 (Ga3)", "hydrogen": [{"nearest_O_Å": 1.0, "next_O_Å": 1.59, "between_those_O_Å": 2.58, "nearest_O's_metals": "Ga at 2.00 Å (5 O), Ga at 2.03 Å (5 O), Ga at 2.08 Å (6 O)", "Bader_charge_e": 0.64}], "film's_change": {"furthest_move": "Ga by 0.37 Å", "bonds_made": "1 Ga–O"}, "over_the_lowest_eV": {"r²SCAN": 0.0, "HSE06": 0.06, "DD-PBE0": 0.12, "HISS": 0.32, "HSE06, relaxed": 0.06}, "share_of_the_defect's_time_in_r²SCAN": {"100 °C": "25%", "400 °C": "7%"}}, {"site": "O 105 (Ga3)", "hydrogen": [{"nearest_O_Å": 0.976, "next_O_Å": 2.04, "between_those_O_Å": 3.0, "nearest_O's_metals": "Ga at 1.89 Å (4 O), Ga at 1.94 Å (5 O)", "Bader_charge_e": 0.63}], "film's_change": {"furthest_move": "O by 1.17 Å", "move_over_0.5_Å": "4 O", "bonds_broken": "3 Ga–O"}, "over_the_lowest_eV": {"r²SCAN": 0.02, "HSE06": 0.0, "DD-PBE0": 0.0, "HISS": 0.0, "HSE06, relaxed": 0.0}, "share_of_the_defect's_time_in_r²SCAN": {"100 °C": "45%", "400 °C": "34%"}}], "lowest_way_across_in_r²SCAN": {"steps": 30, "sites": "O 75 (Ga3), O 139 (Ga2Zn), O 164 (Ga2Zn), O 152 (Ga2Zn2), O 90 (GaZn2), O 92 (Ga3Zn), O 109 (Ga2Zn), O 115 (Ga3), O 87 (Ga2Zn), O 116 (Ga2Zn), O 118 (Ga2Zn), O 143 (Ga2Zn), O 89 (Ga2Zn), O 99 (Ga3), O 150 (Ga3), O 172 (Ga3), O 75 (Ga3)"}, "limiting_steps": [{"step": "the proton turns on its O", "top": "a saddle", "sites": ["Ga2Zn"], "H_moves_Å": 2.5, "film's_change": {"furthest_move": "O by 0.51 Å", "move_over_0.5_Å": "1 O"}, "hydrogen": [{"nearest_O_Å": 0.957, "next_O_Å": 2.53, "between_those_O_Å": 3.31, "nearest_O's_metals": "Ga at 1.82 Å (4 O), Zn at 1.92 Å (5 O)", "Bader_charge_e": 0.56}], "atoms_within_3.5_Å_of_the_moving_H_xyz": "H 0.00 0.00 0.00; O -0.07 -0.92 0.25; Ga 0.15 2.11 -0.82; Ga -1.65 -1.10 1.15; Zn 1.32 -1.89 -0.64; O -1.16 2.20 0.46; O 1.72 1.87 0.04; O -0.71 1.18 -2.20; O 0.83 -1.22 -2.57; O -2.91 -0.88 -0.15; O 0.95 -0.65 2.82; Zn -0.92 1.72 2.39; O 3.01 -0.93 0.03; O -1.86 -0.01 2.59; Ga 3.22 0.81 0.39", "imaginary_wavenumber_cm⁻¹": 637, "over_the_lowest_site_eV": {"r²SCAN": 1.2, "HSE06": 1.21, "DD-PBE0": 1.22, "HISS": 1.36, "HSE06, relaxed": 1.21}, "prefactor_from_r²SCAN's_lowest_site_THz": {"100 °C": 68.0, "200 °C": 85.0, "300 °C": 99.0, "400 °C": 110.0}, "share_of_the_network's_resistance_in_r²SCAN": {"100 °C": "18%", "400 °C": "20%"}, "sets_the_barrier_in": ["HSE06, relaxed"]}, {"step": "the proton turns on its O", "top": "a saddle", "sites": ["Ga2Zn"], "H_moves_Å": 2.5, "film's_change": {"furthest_move": "Zn by 0.79 Å", "move_over_0.5_Å": "1 Zn and 1 O", "bonds_broken": "1 Zn–O", "bonds_made": "1 Zn–O"}, "hydrogen": [{"nearest_O_Å": 0.957, "next_O_Å": 2.46, "between_those_O_Å": 3.34, "nearest_O's_metals": "Ga at 1.82 Å (4 O), Zn at 1.93 Å (5 O)", "Bader_charge_e": 0.57}], "atoms_within_3.5_Å_of_the_moving_H_xyz": "H 0.00 0.00 0.00; O -0.31 -0.87 0.26; Zn 1.23 -2.00 0.10; Ga -0.11 2.24 -0.72; Ga -1.81 -0.85 1.30; O 1.43 1.99 0.22; O 0.51 -0.70 -2.42; O -1.40 2.40 0.60; O -1.14 1.52 -2.16; O 0.80 -0.37 2.79; O 2.85 -0.77 0.43; O -3.13 -0.60 0.08; Ga 2.97 1.02 0.60; O -1.90 0.16 2.85; Zn -1.14 2.02 2.54", "imaginary_wavenumber_cm⁻¹": 597, "over_the_lowest_site_eV": {"r²SCAN": 1.25, "HSE06": 1.29, "DD-PBE0": 1.33, "HISS": 1.48, "HSE06, relaxed": 1.29}, "prefactor_from_r²SCAN's_lowest_site_THz": {"100 °C": 180.0, "200 °C": 210.0, "300 °C": 240.0, "400 °C": 260.0}, "share_of_the_network's_resistance_in_r²SCAN": {"100 °C": "11%", "400 °C": "21%"}}, {"step": "the proton moves to another O, with its O–H bond whole at the top", "top": "a saddle", "sites": ["Ga2Zn", "Ga2Zn"], "H_moves_Å": 2.26, "film's_change": {"furthest_move": "O by 0.66 Å", "move_over_0.5_Å": "2 O", "bonds_broken": "1 Ga–O", "bonds_made": "1 Ga–O and 1 Zn–O"}, "hydrogen": [{"nearest_O_Å": 1.035, "next_O_Å": 1.58, "between_those_O_Å": 2.61, "nearest_O's_metals": "Ga at 1.87 Å (4 O), Ga at 2.01 Å (5 O)", "Bader_charge_e": 0.63}], "atoms_within_3.5_Å_of_the_moving_H_xyz": "H 0.00 0.00 0.00; O 0.15 -0.40 0.94; O -0.43 0.71 -1.35; Ga 0.08 -2.21 0.49; Ga -0.99 2.03 -0.28; O -0.04 -2.17 -1.37; Ga -0.79 0.58 2.42; O -1.96 1.39 1.19; Zn 1.09 1.08 -2.39; O 2.50 1.15 -0.93; O 0.27 3.26 0.27; Ga 2.01 2.62 0.11; Zn 2.24 0.19 2.51", "imaginary_wavenumber_cm⁻¹": 83, "over_the_lowest_site_eV": {"r²SCAN": 1.12, "HSE06": 1.14, "DD-PBE0": 1.18, "HISS": 1.29, "HSE06, relaxed": 1.14}, "prefactor_from_r²SCAN's_lowest_site_THz": {"100 °C": 4.7, "200 °C": 5.1, "300 °C": 5.3, "400 °C": 5.3}, "share_of_the_network's_resistance_in_r²SCAN": {"100 °C": "12%", "400 °C": "4%"}}, {"step": "the proton turns on its O", "top": "a saddle", "sites": ["Ga2Zn"], "H_moves_Å": 2.44, "film's_change": {"furthest_move": "Zn by 0.69 Å", "move_over_0.5_Å": "1 Zn and 1 O", "bonds_broken": "1 Zn–O", "bonds_made": "1 Ga–O"}, "hydrogen": [{"nearest_O_Å": 0.975, "next_O_Å": 1.85, "between_those_O_Å": 2.76, "nearest_O's_metals": "Ga at 1.88 Å (4 O), Zn at 1.96 Å (4 O)", "Bader_charge_e": 0.58}], "atoms_within_3.5_Å_of_the_moving_H_xyz": "H 0.00 0.00 0.00; O 0.15 -0.71 0.65; O -0.93 0.81 -1.38; Zn 1.98 -1.02 0.01; Ga -0.33 0.23 2.21; Ga -2.00 -0.75 -0.93; Ga 0.12 2.27 -0.66; O 1.72 1.70 -0.07; O -1.36 1.50 1.39; O -2.07 -2.28 0.15; O 0.94 1.46 2.68; O 2.85 -0.28 -1.59; O -3.39 0.22 -0.16", "imaginary_wavenumber_cm⁻¹": 39, "over_the_lowest_site_eV": {"r²SCAN": 1.18, "HSE06": 1.2, "DD-PBE0": 1.25, "HISS": 1.39, "HSE06, relaxed": 1.21}, "prefactor_from_r²SCAN's_lowest_site_THz": {"100 °C": 5.2, "200 °C": 6.7, "300 °C": 7.8, "400 °C": 8.6}, "share_of_the_network's_resistance_in_r²SCAN": {"100 °C": "4%", "400 °C": "4%"}, "sets_the_barrier_in": ["HSE06"]}, {"step": "the proton moves to another O", "top": "a saddle", "sites": ["Ga3", "Ga3"], "H_moves_Å": 2.69, "film's_change": {"furthest_move": "O by 0.69 Å", "move_over_0.5_Å": "1 O", "bonds_made": "1 Ga–O"}, "hydrogen": [{"nearest_O_Å": 1.262, "next_O_Å": 1.26, "between_those_O_Å": 2.46, "nearest_O's_metals": "Ga at 1.88 Å (5 O), Ga at 2.08 Å (5 O), Ga at 2.19 Å (6 O)", "Bader_charge_e": 0.62}], "atoms_within_3.5_Å_of_the_moving_H_xyz": "H 0.00 0.00 0.00; O -1.07 0.66 0.12; O 0.94 -0.51 -0.67; Ga -0.06 1.35 -1.70; Ga -2.12 -0.53 -0.89; O -0.93 -0.23 -2.38; O -1.22 -2.17 -0.65; Ga 0.10 -1.77 -1.95; O 1.04 2.42 -0.60; Ga 2.72 -0.28 -0.40; Ga -2.17 1.69 1.54; O 2.92 -0.55 1.42; O 0.99 -3.03 1.24; O -2.30 0.04 2.58", "imaginary_wavenumber_cm⁻¹": 1313, "over_the_lowest_site_eV": {"r²SCAN": 1.06, "HSE06": 1.13, "DD-PBE0": 1.24, "HISS": 1.5, "HSE06, relaxed": 1.13}, "prefactor_from_r²SCAN's_lowest_site_THz": {"100 °C": 1500.0, "200 °C": 380.0, "300 °C": 190.0, "400 °C": 120.0}, "share_of_the_network's_resistance_in_r²SCAN": {"100 °C": "0%", "400 °C": "4%"}, "sets_the_barrier_in": ["DD-PBE0"]}, {"step": "the proton moves to another O", "top": "a saddle", "sites": ["Ga3", "Ga3"], "H_moves_Å": 1.42, "film's_change": {"furthest_move": "Ga by 0.35 Å", "bonds_broken": "1 Ga–O"}, "hydrogen": [{"nearest_O_Å": 1.234, "next_O_Å": 1.25, "between_those_O_Å": 2.33, "nearest_O's_metals": "Ga at 1.94 Å (4 O), Ga at 1.95 Å (6 O), Ga at 2.02 Å (5 O)", "Bader_charge_e": 0.61}], "atoms_within_3.5_Å_of_the_moving_H_xyz": "H 0.00 0.00 0.00; O -0.23 0.20 -1.20; O -0.23 0.52 1.11; Ga -1.11 1.58 -0.15; Ga 1.32 1.09 1.94; Ga -1.35 -0.93 -2.33; Ga 1.27 0.45 -2.51; O 2.26 -0.86 -1.61; O -2.64 -1.23 -0.70; O 1.91 -0.62 2.40; O -2.88 1.32 -0.06; O 1.58 -2.70 0.55; O 2.35 2.00 0.78; Ga 1.49 -2.51 -1.30; O -0.17 -2.59 -1.94; O -0.55 3.21 -0.61; O 1.61 2.22 -1.99", "imaginary_wavenumber_cm⁻¹": 1217, "over_the_lowest_site_eV": {"r²SCAN": 1.17, "HSE06": 1.18, "DD-PBE0": 1.22, "HISS": 1.35, "HSE06, relaxed": 1.18}, "prefactor_from_r²SCAN's_lowest_site_THz": {"100 °C": 3200.0, "200 °C": 1300.0, "300 °C": 790.0, "400 °C": 590.0}, "share_of_the_network's_resistance_in_r²SCAN": {"100 °C": "1%", "400 °C": "2%"}, "sets_the_barrier_in": ["r²SCAN"]}, {"step": "the proton moves to another O", "top": "a saddle", "sites": ["Ga2Zn", "Ga2Zn"], "H_moves_Å": 2.09, "film's_change": {"furthest_move": "O by 0.48 Å"}, "hydrogen": [{"nearest_O_Å": 1.154, "next_O_Å": 1.32, "between_those_O_Å": 2.47, "nearest_O's_metals": "Ga at 1.92 Å (4 O), Zn at 1.99 Å (4 O), Ga at 2.12 Å (5 O)", "Bader_charge_e": 0.6}], "atoms_within_3.5_Å_of_the_moving_H_xyz": "H 0.00 0.00 0.00; O -0.62 -0.92 0.32; O 0.72 1.07 -0.27; Zn 1.14 -1.80 -0.01; Ga -0.80 1.91 -0.85; Ga -1.09 -0.22 2.04; O -1.94 0.61 -1.55; O 2.06 -0.87 -1.56; O 0.22 0.93 2.56; O -2.14 1.11 1.35; Ga 2.28 0.90 -1.28; Ga -2.39 -1.15 -0.81; O 2.28 -1.26 1.46; Ga 1.94 0.27 2.51", "imaginary_wavenumber_cm⁻¹": 571, "over_the_lowest_site_eV": {"r²SCAN": 1.07, "HSE06": 1.15, "DD-PBE0": 1.23, "HISS": 1.43, "HSE06, relaxed": 1.15}, "prefactor_from_r²SCAN's_lowest_site_THz": {"100 °C": 87.0, "200 °C": 53.0, "300 °C": 38.0, "400 °C": 31.0}, "share_of_the_network's_resistance_in_r²SCAN": {"100 °C": "0%", "400 °C": "0%"}, "sets_the_barrier_in": ["HISS"]}], "long-range_barrier_eV": {"r²SCAN": 1.17, "HSE06": 1.2, "DD-PBE0": 1.24, "HISS": 1.44, "HSE06, relaxed": 1.21}, "its_range_across_methods": {"eV": 0.27, "percent_of_their_mean": 21}, "that_barrier_plus_the_lowest_site's_formation_energy_eV": {"r²SCAN": 0.82, "HSE06": 1.1, "DD-PBE0": 1.62, "HISS": 1.51, "HSE06, relaxed": 1.12}, "level_(+1/−1)_between_the_lowest_forms,_with_H⁻_alone_at_−1,_from_the_conduction_edge_eV": {"r²SCAN": 0.47, "HSE06": 0.29, "DD-PBE0": -0.21, "HISS": 0.06, "HSE06, relaxed": 0.26}, "that_level_with_the_lower_of_H⁻_and_a_hydroxyl_beside_two_trapped_electrons_eV": {"r²SCAN": 0.29, "HSE06": 0.09, "DD-PBE0": -0.39, "HISS": -0.08, "HSE06, relaxed": 0.07}, "methods_agree_on_that_one's_sign": false, "diffusivity": {"100 °C": {"log10_of_D_in_cm²/s": {"r²SCAN": -16.5, "HSE06": -16.9, "DD-PBE0": -17.3, "HISS": -19.7, "HSE06, relaxed": -16.9}, "range_in_decades": 3.2, "log10_of_D_at_the_edge": {"r²SCAN": -16.5, "HSE06": -16.9, "DD-PBE0": -27.7, "HISS": -21.9, "HSE06, relaxed": -16.9}, "proton's_over_deuteron's_in_r²SCAN": 1.8}, "200 °C": {"log10_of_D_in_cm²/s": {"r²SCAN": -13.3, "HSE06": -13.6, "DD-PBE0": -14.0, "HISS": -15.8, "HSE06, relaxed": -13.6}, "range_in_decades": 2.5, "log10_of_D_at_the_edge": {"r²SCAN": -13.3, "HSE06": -13.6, "DD-PBE0": -22.1, "HISS": -17.6, "HSE06, relaxed": -13.6}, "proton's_over_deuteron's_in_r²SCAN": 1.6}, "300 °C": {"log10_of_D_in_cm²/s": {"r²SCAN": -11.2, "DD-PBE0": -11.8, "HISS": -13.3}, "range_in_decades": 2.0, "log10_of_D_at_the_edge": {"r²SCAN": -11.2}, "proton's_over_deuteron's_in_r²SCAN": 1.6}, "400 °C": {"log10_of_D_in_cm²/s": {"r²SCAN": -9.8, "HSE06": -10.0, "DD-PBE0": -10.3, "HSE06, relaxed": -10.0}, "range_in_decades": 1.7, "log10_of_D_at_the_edge": {"r²SCAN": -9.8, "HSE06": -10.0, "HISS": -12.8, "HSE06, relaxed": -10.0}, "proton's_over_deuteron's_in_r²SCAN": 1.6}}, "Arrhenius_fit_of_D": {"activation_energy_eV": {"r²SCAN": 1.11, "HSE06": 1.14, "DD-PBE0": 1.17, "HISS": 1.36, "HSE06, relaxed": 1.14}, "log10_of_D0_in_cm²/s": {"r²SCAN": -1.5, "HSE06": -1.5, "DD-PBE0": -1.5, "HISS": -1.3, "HSE06, relaxed": -1.5}}, "notes": ["The defect was undone at 58 minima of charge +1, and the film gained under 0.05 eV at each."], "run_times": ["rough r²SCAN relaxations of a search, in our DFT code, 59 runs (174 atoms): 34 to 283 s each on 4 vCPUs (AMD EPYC, Intel Xeon).", "rough r²SCAN searches for saddles, from guesses or nudged elastic bands, with their descents, in our DFT code, 355 runs (175 atoms): 136 to 4,516 s each on 4 vCPUs (AMD EPYC, Intel Xeon).", "rough r²SCAN searches for saddles, from guesses or nudged elastic bands, with their descents, in our DFT code, 21 runs (175 atoms): 78 to 661 s each on 8 vCPUs (AMD EPYC, Intel Xeon).", "rough r²SCAN relaxations of a search, in our DFT code, 5 runs (174 atoms): 21 to 57 s each on 8 vCPUs (AMD EPYC).", "r²SCAN relaxation and single point, in our DFT code, 7 runs (175 atoms): 166 to 438 s each on 8 vCPUs (AMD EPYC, Intel Xeon).", "single points in HSE06, DD-PBE0, HISS, with the search for lower states, in our DFT code, 22 runs (175 atoms): 40 to 76 s each on one H100.", "HSE06 relaxation and single point, in our DFT code, 7 runs (175 atoms): 22 to 39 s each on one H100.", "the whole cell's rough r²SCAN force constants, by finite differences, in our DFT code, 22 runs (175 atoms): 131 to 200 s each on one H100.", "r²SCAN saddle search and single point, in our DFT code, 15 runs (175 atoms): 172 to 1,507 s each on 8 vCPUs (AMD EPYC, Intel Xeon).", "HSE06 saddle search and single point, in our DFT code, 15 runs (175 atoms): 25 to 66 s each on one H100.", "the molecule H₂ in each method, in our DFT code (2 atoms): 41 s on one H200."]}